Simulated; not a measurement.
{"formula": "PrFeSi", "space_group": "P4/nmm", "property": "Bader charges", "method": {"name": "r²SCAN, with Bader's analysis of the density", "program": "our DFT code", "known_error": "In our tests on ten compounds of lanthanides with 4f in the core, our DFT code's charge on the lanthanide was 0.03 to 0.08 e higher than VASP's, and no other element's differed by more."}, "notes": ["A Bader charge is not an oxidation state: in a salt it's usually smaller, and in an alloy it also counts how the atoms share the space.", "Our own script averages the atoms' charges, and gives any maximum of the density on a bond between two like atoms of a non-metal or metalloid to those atoms.", "Electrons between the atoms, as in an electride, count as an atom's unless the density has a maximum there.", "The remaining notes are on the crystal's structure and ground state.", "Pr is calculated as trivalent, with its 4f electrons held in the core, so their moment and levels are left out. Its PAW file is pslibrary's, regenerated with an added f projector that was set by agreement with VASP.", "r²SCAN puts the magnetic metals Cr, Fe and Co too low in energy beside many of their compounds, so one that has been made can seem unstable, most of all where that element is among its competing phases.", "r²SCAN can give a metal moments that are too large, or that the real one lacks, and can choose the wrong order."], "caution": "The crystal's structure or ground state is in some doubt; see the notes after the results.", "values": {"mean_charges_e": {"Pr": 1.25, "Fe": -0.11, "Si": -1.14}, "mean_basin_volumes_Å3": {"Pr": 23.5, "Fe": 13.7, "Si": 23.0}}, "structure": {"origin_choice": 2, "cell": {"a": 4.17, "c": 6.925}, "sites": [["Pr", "2c", 0.25, 0.25, 0.3226], ["Fe", "2a", 0.75, 0.25, 0], ["Si", "2c", 0.25, 0.25, 0.8214]], "relaxed_in": "r²SCAN", "starting_structure": "a calculated one from the Materials Project"}, "ground_state": {"method": "r²SCAN", "program": "our DFT code", "energy_above_hull_meV_per_atom": 70, "magnetic_order_without_4f_moments": "antiferromagnetic"}, "notes_on_the_results": {"notes": ["The remaining notes are on the crystal's structure and ground state.", "In its magnetic order, a distortion strains the crystal by up to 0.7%, which is averaged out in the structure that is given."]}, "run_times": {"this_property": ["Our DFT code, r²SCAN single point with Bader charges (12 atoms, 360 k-points, spin-polarised): 53 s on 16 vCPUs (AMD EPYC)."]}}